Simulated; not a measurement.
{"formula": "NaCaVO4", "space_group": "Cmcm", "property": "large polarons", "method": {"name": "r²SCAN, by Fröhlich's model and Feynman's solution of it, from the band masses, the Born charges and the vibrations at Γ", "program": "dft", "known_error": "In our tests on six simple semiconductors and halides, the electrons' coupling lay within 20% of the value that follows from measurements in five (listed by Devreese, arXiv:cond-mat/0004497) and was half of it in CuCl (whose measured phonon we took from memory), and holes, edges of d or f bands and compounds of Pb, Bi or Po weren't tested."}, "notes": ["The remaining notes are on the crystal's structure and ground state.", "In a chromate or an alkali metal's vanadate, the gap in r²SCAN can be too wide, as four were by 15 to 23% in our tests."], "caution": "Some of these results are doubtful; see the notes after them.", "structure": {"cell": {"a": 5.917, "b": 9.263, "c": 7.081}, "sites": [["Na", "4a", 0, 0, 0], ["Ca", "4c", 0, 0.3192, 0.25], ["V", "4c", 0, 0.6453, 0.25], ["O", "8f", 0, 0.2477, 0.5549], ["O", "8g", 0.228, 0.531, 0.25]], "relaxed_in": "r²SCAN", "starting_structure": "a calculated one from the Materials Project"}, "values": {"electron_frohlich_coupling": null, "electron_polaron_binding_meV": null, "electron_polaron_mass_m_e": null, "hole_frohlich_coupling": null, "hole_polaron_binding_meV": null, "hole_polaron_mass_m_e": null, "mean_longitudinal_polar_phonon_meV": null}, "ground_state": {"method": "r²SCAN", "program": "dft", "energy_above_hull_meV_per_atom": 92, "magnetic_order": "none"}, "notes_on_the_results": {"notes": ["A vibration at Γ is imaginary, at 100i cm⁻¹, so the crystal would distort. That vibration's kinetic energy is 58% O and 38% Ca. The model can't be solved with that vibration. ε∞, which doesn't depend on the vibrations, is 3.09.", "The remaining notes are on the crystal's structure and ground state.", "The crystal lies 92 meV per atom above another structure of this formula, one built by analogy with a form of NaCaAsO₄, in space group Pnma."]}, "run_times": {"this_property": ["r²SCAN DFPT Γ-point phonons, permittivity and Born charges with their ground state (14 atoms, 48 k-points, further k-points of its own for the field's response): 12 s on 16 vCPUs (AMD EPYC).", "r²SCAN single point with band energies, 5 runs (14 atoms, 48 k-points): from 9 s (bands at 1 k-point) to 27 s (bands at 56 k-points) on 4 vCPUs (Intel Xeon), summing to 69 s.", "Together these used 7.8 vCPU-minutes."]}}